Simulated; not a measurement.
{"formula": "MgCdSe2", "space_group": "R3m", "property": "point defect", "of": {"defect": "Al on Mg's site"}, "method": {"name": "r²SCAN+rVV10 supercell at one k-point, searched from several starting structures in PBEsol, corrected for its size, and set against HSE06's band edges", "program": "VASP 6.6.1, with our DFT code for the band edges and the permittivity, and pydefect 0.10.1 for the correction"}, "notes": ["Charges from +1 to −1 were calculated, in a supercell of 48 atoms whose images lie 11.3 Å apart. There, at one mean-value k-point, away from Γ, VASP relaxed eleven defect structures with PBEsol, and then, with r²SCAN+rVV10, the best at each charge that the defect held. A relaxation stops, often at its first step in the second functional, once it is predicted to gain under 4 meV more in the first or 8 meV in the second, and that gain is counted. One that runs out of steps may have up to 50 meV left. The size correction (after Kumagai and Oba) uses a static permittivity of 7.9 to 8.1 by axis.", "Only the nearest neighbours are listed, so longer bonds may be left out.", "The remaining notes are on the crystal's structure and ground state.", "The gap in r²SCAN+rVV10 is typically 20 to 30% too narrow, by our tests."], "caution": "Some of these results are doubtful; see the notes after them.", "values": {"host_band_gap_eV": 2.31, "stable_charges": [1, 0], "transition_levels": [{"charges": "+1/0", "above_valence_band_eV": 2.27, "below_conduction_band_eV": 0.04, "kind": "shallow donor"}], "formation_energy_with_fermi_level_at_valence_band_top_eV": {"+1": -1.49, "0": 0.79}, "formation_energy_with_fermi_level_in_mid_gap_eV": -0.33, "growth_for_these_energies": {"favours_the_defect": "most", "chemical_potentials_from_elements_at_0_K_eV": {"Al": -0.44, "Mg": -1.49}, "in_equilibrium_with": ["the phases into which the crystal would decompose, in its place", "elemental Cd", "solid CdSe from the Materials Project", "solid MgSe from the Materials Project", "solid CdAl₂Se₄ from the Materials Project"]}}, "structure": {"cell": {"a": 4.256, "c": 20.802}, "sites": [["Mg", "3a", 0, 0, 0], ["Cd", "3a", 0, 0, 0.4979], ["Se", "3a", 0, 0, 0.3709], ["Se", "3a", 0, 0, 0.8768]], "relaxed_in": "r²SCAN+rVV10", "starting_structure": "a calculated one from the Alexandria database"}, "ground_state": {"method": "r²SCAN+rVV10", "program": "our DFT code", "energy_above_hull_meV_per_atom": 15, "magnetic_order": "none"}, "notes_on_the_results": {"notes": ["Aligned by the mean electrostatic potential, HSE06's valence-band top lies 0.30 eV below r²SCAN+rVV10's, and its conduction-band bottom 0.18 eV above r²SCAN+rVV10's, whose gap is 1.83 eV with the supercell's settings. Unless it is said below, a deep level stays put while those edges move, so its depth changes by that edge's shift.", "The level (+1/0) is shallow: no deeper state of its electron was found by a search that began in PBEsol, and a hydrogen-like model with a calculated band mass of 0.16 free-electron masses binds it by roughly 0.035 eV.", "At a charge of +1, it has 4 Se at 2.41 to 2.44 Å, where Mg had 4 Se at 2.57 Å.", "These energies put the crystal 15 meV per atom above its competing phases of other formulas, which is within the functional's error, so it is taken as level with them, which narrows the chemical potentials' range or fixes them.", "At a charge of −1 the extra electrons spread widely from each of the search's usual starting structures that settled in PBEsol, whose conduction band lies too low. So four distorted starting structures were relaxed again at a k-point where that band lies 0.63 eV higher. The lowest structure that kept those electrons localised was relaxed in r²SCAN+rVV10 at the usual k-point, and kept them there too.", "With the Fermi level at the valence-band top, the formation energy is 4.36 eV at a charge of −1. By these runs that charge is never stable, and in a larger cell the defect may not keep it.", "With the Fermi level less than 1.49 eV above the valence-band top its energy is below zero, so it would form until it had pushed the Fermi level back.", "Another form of this crystal is 1 meV per atom lower, so this one may be unstable to a distortion that this supercell can't hold."], "on_the_method": {"known_error": "Twenty donors' levels were 0.15 eV from measured ones on average, but the seven deeper than 0.1 eV were 0.4 off and the worst 1.4; formation energies were 0.5 eV off for Schottky and Frenkel pairs, nearly all in halides, and a like calculation of neutral oxygen vacancies was 0.8 eV off."}}, "run_times": {"this_property": ["Our DFT code, r²SCAN single point, 2 runs (4 atoms): 6 s (108 k-points) and 9 s (392 k-points) on 4 vCPUs (AMD EPYC).", "Our DFT code, r²SCAN single point with band energies, 3 runs (4 atoms): from 6 s (108 k-points, bands at 3 k-points) to 9 s (108 k-points, bands at 68 k-points) on 4 vCPUs, summing to 21 s.", "Our DFT code, HSE06 single point (4 atoms, 108 k-points): 11 s on 16 vCPUs (Intel Xeon).", "Our DFT code, r²SCAN DFPT Γ-point phonons, permittivity and Born charges with their ground state (4 atoms, 196 k-points, further k-points of its own for the field's response): 69 s on 4 vCPUs (Intel Xeon).", "pydefect, finite-size charge corrections, 11 runs: 1 to 3 s each on 4 vCPUs (AMD EPYC), summing to 22 s.", "Its runs, timed or not, include those on the perfect crystal, and any on an element, but not those behind its hull of competing phases."]}}